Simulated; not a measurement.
{"material": "amorphous As₂₅Se₅₄Te₂₁", "nominal_atomic_percent": {"As": 25.0, "Se": 54.0, "Te": 21.0}, "how_its_cells_were_made": "A learned potential (a NEP) cooled 6 melts of about 100 atoms (starting temperature 1200 K) at 0.7 K/ps, under 0.3 GPa, and another, PET-MAD, annealed them. VASP, in r²SCAN+rVV10 without spin, then relaxed each glass's atoms and volume at 0 K. The melts were cooled under a load, which was chosen to bring six trial glasses near their measured densities. So fast a quench leaves more disorder than a real glass has, and the composition may really crystallise or unmix.", "cells": 6, "density": {"method": "The volume that VASP's r²SCAN+rVV10 gave after the learned potential's quench.", "known_error": "It was about 4% under the measured density in 32 chalcogenide glasses and films.", "g_per_cm3": 4.79}, "thermal_conductivity": {"method": "Calculated by the harmonic theory of Allen and Feldman, in r²SCAN+rVV10 without spin, by our plane-wave PAW DFT code. That relaxed each cell's atoms again at its volume, to 0.003 eV/Å, and found its force constants by perturbation theory, at 300 eV and Γ. They were interpolated to 4×4×4 wavevectors, with the long-ranged forces of the Born charges. Those forces are left out in cells 2, 3, 4, 5 and 6, where the filled and empty levels at that k-point, which may be a defect's, lie within 0.5 eV, and the levels there are smeared by 0.05 eV. A mode's diffusivity sums its couplings to the others by the heat flux, and we gave that sum's delta function a Gaussian's standard deviation of 0.31 to 0.35 meV, which is four spacings of the lower half of the modes. The modes have Bose–Einstein statistics, and the structure is frozen at every temperature. Anharmonicity, the long free paths of sound waves, any electrons' heat and a film's interfaces are left out.", "known_error": "It usually reads low, and it failed its check on changes. For about 35 chalcogenide glasses and films at room temperature, it gave a median of about 0.75 of the measured value, and 0.6 to 1.15 for eight in ten. Most bulk selenides read about 0.7, as did Ge₂Sb₂Te₅, the best-measured film, while one laboratory's films and two Te-rich glasses mostly read high. It followed the changes among bulk Ge–Ga–Se glasses, but among like tellurides it did worse than assuming none. Other temperatures are unchecked, and many such glasses soften or crystallise below 600 K.", "numerical_tests": "In tests on about ten chalcogenide cells, another k-point moved the value at 300 K by up to 4%, and the recommended 500 eV by about 1% at most. Leaving out the Born charges' forces lowered it by 2 to 6%. VASP's force constants, with our own sum, gave 7% more in one cell. Twice the atoms moved GeSe₂'s by −1 ± 3%.", "cautions": ["Some of these results are doubtful; see the notes after them."], "at_300_k_w_per_m_k": 0.145, "its_standard_error_over_the_cells": 0.002, "by_cell_at_300_k_w_per_m_k": {"1": 0.152, "2": 0.148, "3": 0.14, "4": 0.143, "5": 0.142, "6": 0.148}, "thermal_diffusivity_at_300_k_mm2_per_s": 0.112, "by_temperature_w_per_m_k": {"100 K": 0.135, "150 K": 0.141, "200 K": 0.143, "250 K": 0.145, "300 K": 0.145, "400 K": 0.146, "500 K": 0.146, "600 K": 0.147}, "notes_on_the_results": {"cautions": ["In cells 2 and 3, some interpolated modes away from Γ are imaginary, and are left out."]}}, "minimum_thermal_conductivity": {"method": "Cahill and Pohl's formula, for comparison, with the speeds of sound from Voigt's averages of VASP's r²SCAN+rVV10 elastic constants. For those a learned potential proposed how the ions follow a strain.", "known_error": "It reads high. For about 35 chalcogenides, the value at 300 K was a median 1.3 times the measured one, and 1.1 to 2.1 for eight in ten. Such cells' Young's moduli average about 14% under the measured ones, so the speeds are probably a little low.", "longitudinal_and_transverse_speeds_km_per_s": [2.18, 1.17], "at_300_k_w_per_m_k": 0.25, "at_high_temperature_w_per_m_k": 0.26}, "thermodynamics": {"method": "Our harmonic sums over the same r²SCAN+rVV10 modes of our DFT code, at constant volume.", "known_error": "They weren't checked against measurements. They leave out anharmonicity, expansion, the glass transition and the configurational entropy.", "heat_capacity_j_per_g_k": {"100 K": 0.211, "150 K": 0.243, "200 K": 0.259, "250 K": 0.267, "300 K": 0.272, "400 K": 0.276, "500 K": 0.279, "600 K": 0.28}, "vibrational_entropy_at_300_k_j_per_k_and_mole_of_atoms": 44.7, "zero_point_energy_mev_per_atom": 23.3}, "vibrations": {"method": "Our sums over the same harmonic r²SCAN+rVV10 modes and Allen–Feldman diffusivities of our DFT code, with the cells pooled. A participation ratio is 1 where all atoms share a mode's energy equally.", "known_error": "They weren't checked against measurements. In four cells of various glasses, VASP's wavenumbers agreed within about 5 cm⁻¹ (root mean square). So small a cell describes the lowest band poorly, and overstates a localised mode's participation ratio.", "columns": ["per cent of the modes", "their mean diffusivity in mm²/s", "per cent of the conductivity at 300 K", "their mean participation ratio at Γ", "per cent of the infrared intensity at Γ, by the Born charges of cell 1"], "by_wavenumber_per_cm": {"0 to 20": [3.4, 0.408, 13.1, 0.42, 0.6], "20 to 40": [10.8, 0.268, 26.9, 0.49, 2.3], "40 to 60": [12.6, 0.19, 22.2, 0.47, 5.6], "60 to 80": [12.5, 0.146, 16.8, 0.44, 5.4], "80 to 100": [11.0, 0.099, 10.0, 0.41, 5.9], "100 to 120": [8.1, 0.056, 4.1, 0.29, 5.8], "120 to 140": [4.2, 0.027, 1.0, 0.16, 6.5], "140 to 160": [2.5, 0.01, 0.2, 0.07, 8.1], "160 to 180": [2.6, 0.016, 0.4, 0.06, 11.1], "180 to 200": [5.1, 0.023, 1.0, 0.11, 18.2], "200 to 220": [7.7, 0.027, 1.8, 0.15, 11.2], "220 to 240": [7.6, 0.019, 1.2, 0.14, 10.0], "240 to 260": [6.9, 0.014, 0.8, 0.11, 4.4], "260 to 280": [4.6, 0.012, 0.4, 0.09, 5.0], "280 to 300": [0.3, 0.003, 0.0, 0.04, 0.0], "300 to 320": [0.1, 0.0, 0.0, 0.03, 0.0]}}, "run_times": ["r²SCAN+rVV10 relaxation, perturbation theory with a field and Allen–Feldman sums in our DFT code (96 atoms): 1,022 s on 16 vCPUs (AMD EPYC).", "r²SCAN+rVV10 relaxation, perturbation theory and Allen–Feldman sums in our DFT code, 5 runs (96 to 104 atoms): 1,039 to 3,306 s each on 16 vCPUs (AMD EPYC)."]}